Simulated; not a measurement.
{"formula": "Rh5AgGa4", "space_group": "P4/mmm", "property": "orbital make-up of the electronic states", "method": {"name": "r²SCAN, with Löwdin's projections of the states", "program": "our DFT code", "known_error": "In our tests on 61 crystals, our DFT code and VASP agreed within 0.05 eV on a centre and 1 point on a share nine times in ten, but another choice of orbitals often changes a share by 10 to 60% of itself, and typically moves a centre by 0.1 eV, or by 0.3 for an early metal's d and 0.7 for a metal's p."}, "notes": ["Our DFT code projects the states on free atoms' orbitals, made orthogonal by Löwdin's method, and our own script averages over energy, so counts and shares are approximate.", "A shell's centre is the mean energy of the middle 80% of its filled states, over all its element's atoms, and its marks are the means around their 10% and 90% points. Its count includes its share of the bonds, so a formally empty shell has one too.", "Energies are from the Fermi level, and states are counted down to −12 eV, or −17 for Ga 4s and Ga 4p. A shell may have gaps between its marks, so its centre is a mean and needn't be a level. Weight in a distant band can pull a mark far out, and the centre too.", "Densities of states are of both spins, and are converged to about 5%, except beside narrow peaks and in dips. Those at the Fermi level are averaged over about 0.1 eV, so beside a steep edge they take in its tail.", "The rest of the states lies in shells that aren't named, such as most elements' outer s, or in no orbital, as between the atoms. Most metals' empty p shells aren't projected on, so their neighbours' counts and shares take in part of that weight."], "structure": {"cell": {"a": 2.996, "c": 15.552}, "sites": [["Rh", "1a", 0, 0, 0], ["Rh", "2g", 0, 0, 0.1906], ["Rh", "2g", 0, 0, 0.3792], ["Ag", "1d", 0.5, 0.5, 0.5], ["Ga", "2h", 0.5, 0.5, 0.0978], ["Ga", "2h", 0.5, 0.5, 0.2943]], "relaxed_in": "r²SCAN", "starting_structure": "a calculated one from the Alexandria database"}, "values": {"filled_shells": {"Rh 4d": {"electrons_per_atom": 8.4, "centre_eV": -2.66, "lower_mark_eV": -5.2, "upper_mark_eV": -0.9}, "Ag 4d": {"electrons_per_atom": 9.8, "centre_eV": -4.25, "lower_mark_eV": -5.3, "upper_mark_eV": -2.2}, "Ga 4s": {"electrons_per_atom": 1.0, "centre_eV": -7.89, "lower_mark_eV": -10.0, "upper_mark_eV": -4.5}, "Ga 4p": {"electrons_per_atom": 2.0, "centre_eV": -4.53, "lower_mark_eV": -8.4, "upper_mark_eV": -1.5}}, "states_at_the_fermi_level_per_eV_per_atom": 0.27, "mean_states_per_eV_per_atom_in_ranges_from_the_fermi_level": {"−1.5 to 0 eV": 0.74, "−0.3 to 0 eV": 0.33, "0 to 0.3 eV": 0.23, "0 to 1.5 eV": 0.38}, "shares_at_the_fermi_level_percent": {"Rh 4d": 75, "Ga 4p": 12, "Ag 4d": 4, "Ga 4s": 2, "the rest": 7}, "states_at_the_fermi_level_per_eV_per_atom_of_its_element": {"Rh 4d": 0.41, "Ag 4d": 0.099, "Ga 4s": 0.012, "Ga 4p": 0.084}}, "ground_state": {"method": "r²SCAN", "program": "our DFT code", "energy_above_hull_meV_per_atom": 2, "magnetic_order": "none"}, "notes_on_the_results": {"notes": ["Within 1.5 eV of the Fermi level the density of states, per eV and atom and averaged over about 0.1 eV, is highest (1.13) at −1.20 eV. Within 1.5 eV of the Fermi level it is lowest (0.23) at +0.15 eV."]}, "run_times": {"this_property": ["Our DFT code, r²SCAN single point with density of states (10 atoms, 432 k-points, 2,420-point k-mesh for the density of states): 20 s on 16 vCPUs (AMD EPYC)."]}}